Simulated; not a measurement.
{"material": "amorphous SiO₂/largely crystalline HfO₂ with an oxide layer of 75% La and 25% Mg", "family": "dipole layers between amorphous silica and largely crystalline hafnia", "design": {"dopant": "La", "codopant": "Mg", "share": 25}, "added_cations_1e14_per_cm2": {"La": 5.44, "Mg": 1.81}, "method": "Learned potentials made this structure. NEP89 quenched the two films, and PET-MAD relaxed them, and then, with every mass set to 25 u, melted the middle of the stack at 5000 K, held it at 3200 K for 4.5 ps, cooled it to 1400 K in 9 ps and then to 100 K, and relaxed it. r²SCAN at 500 eV (PAW, Γ point, dipole correction) then relaxed it for up to 12 steps, towards 0.12 eV/Å. Atoms tagged 0 stayed where the potentials put them, and those tagged 2 moved as one body. The undoped stacks' and crystalline oxides' values were calculated beforehand in the DFT code, with the same PAW files. A threshold shift is the vacuum step of a blank, which is the same stack with a layer of HfO₂, less this stack's.", "check_against_measurements": "This method missed its check: for six elements, differences between mean shifts were 0.32 V off, where 0.25 was allowed and predicting no change gives 0.44. That supports a large change's direction, and not its size. The other quantities are unchecked.", "limits": "There is no silicon channel, gate metal or fixed charge, and the layer was put at the interface by hand. The potentials have no explicit long-range electrostatics. PET-MAD's energies favour large dipoles more than r²SCAN's do, so it probably exaggerates differences between layers. The slab's free faces can set its gap. The melt's height is fixed by an assumed volume for each oxide, which the added thickness mostly repeats.", "note": "This is one small glass. Its step scatters from glass to glass by 0.6 to 1.2 V, depending on the layer, so only the mean of many is a prediction. A state's shares are as the DFT code divides it among the atoms, and another division would give other shares.", "zero_of_the_shifts": "The blank only adds HfO₂ to HfO₂, which should shift nothing, yet its vacuum step lies 0.26 ± 0.05 V from that of the stack with no layer, for an unknown cause. So the zero of these shifts is unsure by about that much, and those from the blank were mostly more negative than the measured ones.", "threshold_shift_of_all_cells_V": {"mean": -0.544, "standard_error": 0.069, "cells": 126, "mean_from_the_stack_with_no_layer": -0.279}, "r2SCAN": {"vacuum_step_hafnia_less_silica_eV": -0.677, "slab_gap_eV": 4.237, "highest_filled_state_shares": {"O": 0.95, "Si": 0.0, "Hf": 0.04, "La": 0.01, "Mg": 0.0}, "lowest_empty_state_shares": {"O": 0.5, "Si": 0.02, "Hf": 0.15, "La": 0.32, "Mg": 0.02}, "threshold_shift_V": -0.494, "largest_force_left_eV_per_angstrom": 0.11, "dopants": {"La": {"effective_coordination_number": 5.0, "oxygen_bond_angstrom": 2.418, "share_of_its_oxygens_on_Si": 0.32, "share_of_its_oxygens_on_Hf": 0.68}, "Mg": {"effective_coordination_number": 4.35, "oxygen_bond_angstrom": 2.005, "share_of_its_oxygens_on_Si": 0.22, "share_of_its_oxygens_on_Hf": 0.67}}, "Si_O_Si_bridges": 44, "oxygens_on_one_Si": 8, "O_O_bonds": 0}, "structure_from_the_learned_potentials": {"cell_angstrom": [10.5, 10.5, 29.0], "elements": "O O O O O Si Si O O O O O O O Si O O Si O O O Si Si Si Si O O Si O O O Si O Si O O O O O O O Si O O O Si O Si O O Si Si O O Si O Si O O Si Si O O O Si O Si O O Si O Si Hf Hf Hf Hf Hf O O O O Hf O O Hf O Hf Hf Hf O O O O Hf O Hf O O O O O O O O O O O O O O O Hf Hf O Hf O Hf O O O Hf O Hf O O O O Hf O Hf O Hf Hf Hf O O O O O O O O O Hf O O La O O O O O La O La La Mg O O La La Mg O", "tags": "1110111100111110000111101000101100000110110110000100000100101100011000012121212121222121221112221112222122112112122122121111221111112122122122111111111111111111111", "positions_angstrom": [[6.882, 7.956, 14.223], [4.748, 8.915, 12.607], [2.143, 4.791, 10.179], [6.349, 4.383, 5.846], [6.928, 8.91, 9.451], [3.727, 7.818, 11.888], [1.699, 3.906, 11.478], [2.83, 7.229, 13.071], [3.03, 7.819, 6.198], [0.044, 4.913, 8.577], [10.364, 0.115, 10.25], [3.599, 9.077, 17.706], [8.256, 9.864, 11.672], [6.081, 4.983, 11.644], [5.594, 8.899, 14.04], [4.617, 9.996, 6.367], [5.6, 1.878, 5.852], [1.66, 4.864, 8.633], [2.139, 3.711, 7.601], [2.624, 8.526, 10.906], [4.67, 6.909, 10.991], [6.589, 3.445, 11.67], [2.514, 9.24, 9.447], [7.954, 4.515, 6.11], [6.174, 6.369, 10.843], [3.749, 8.804, 8.547], [10.024, 2.492, 7.532], [2.183, 3.877, 5.98], [6.527, 2.855, 10.146], [4.959, 3.397, 7.926], [0.033, 9.814, 12.982], [9.475, 3.107, 11.515], [3.728, 3.622, 5.55], [8.817, 10.15, 6.247], [9.662, 0.844, 5.515], [1.021, 2.878, 5.384], [1.15, 9.013, 8.545], [5.937, 2.601, 12.869], [6.463, 6.322, 9.256], [2.187, 6.271, 8.038], [9.254, 3.044, 9.923], [2.926, 1.392, 10.91], [5.723, 0.973, 8.325], [9.411, 8.348, 9.889], [2.609, 0.292, 9.789], [6.803, 7.678, 8.397], [1.872, 5.429, 5.571], [10.202, 9.527, 9.029], [5.679, 7.827, 7.228], [3.147, 0.953, 12.452], [5.149, 3.364, 6.298], [10.038, 2.383, 5.904], [9.385, 9.998, 7.748], [8.171, 4.303, 7.726], [5.798, 0.552, 6.743], [4.152, 2.213, 10.222], [9.48, 3.697, 8.474], [8.848, 3.365, 5.364], [1.647, 2.387, 10.915], [4.233, 8.568, 7.033], [7.996, 8.613, 10.666], [9.578, 1.623, 12.216], [7.244, 10.468, 6.363], [8.555, 5.945, 5.594], [9.135, 7.288, 6.313], [2.602, 4.073, 12.785], [5.338, 2.35, 9.131], [8.223, 7.359, 7.672], [0.26, 7.228, 6.491], [1.817, 6.752, 6.526], [8.934, 8.699, 5.512], [9.77, 0.053, 11.778], [0.826, 1.475, 23.2], [4.984, 5.163, 19.433], [3.42, 3.226, 22.115], [10.097, 8.326, 19.503], [8.669, 6.726, 22.091], [3.619, 3.17, 20.034], [2.304, 4.974, 21.819], [6.009, 3.204, 19.303], [7.549, 4.976, 21.807], [7.388, 3.388, 17.895], [4.791, 3.23, 23.588], [7.233, 10.22, 23.625], [6.085, 1.474, 23.211], [0.912, 4.528, 17.684], [3.421, 6.727, 22.112], [4.921, 10.065, 16.446], [8.667, 10.225, 22.09], [1.978, 3.223, 23.636], [3.628, 6.826, 19.807], [4.237, 4.749, 14.851], [5.981, 0.971, 17.495], [6.086, 4.975, 23.208], [10.036, 3.225, 23.566], [0.83, 4.973, 23.201], [0.771, 6.663, 19.193], [1.103, 9.271, 18.712], [3.222, 0.488, 15.593], [4.83, 1.482, 21.629], [4.831, 8.476, 21.628], [7.234, 6.726, 23.622], [1.976, 6.726, 23.628], [6.1, 6.904, 19.658], [7.55, 8.475, 21.804], [10.078, 1.479, 21.61], [8.26, 10.344, 16.052], [0.871, 3.249, 19.895], [10.078, 8.479, 21.612], [8.798, 8.351, 17.92], [8.816, 3.296, 19.952], [6.087, 8.473, 23.206], [10.205, 4.937, 19.476], [7.234, 3.227, 23.624], [0.83, 8.476, 23.199], [8.891, 4.828, 17.869], [3.419, 10.229, 22.111], [4.79, 10.229, 23.583], [4.479, 8.401, 15.155], [1.975, 10.226, 23.632], [4.953, 8.581, 19.467], [9.692, 3.215, 15.194], [4.916, 1.36, 19.469], [6.866, 3.338, 15.94], [10.037, 6.727, 23.566], [4.79, 6.727, 23.588], [3.735, 10.243, 20.06], [7.655, 10.199, 18.086], [3.554, 4.794, 18.006], [10.1, 4.885, 16.062], [8.654, 6.222, 15.609], [1.967, 10.42, 17.372], [8.667, 3.226, 22.092], [2.317, 3.16, 18.486], [2.302, 1.478, 21.816], [10.078, 4.974, 21.614], [8.895, 6.609, 19.992], [2.305, 8.479, 21.818], [4.828, 4.98, 21.628], [9.103, 10.259, 19.819], [10.034, 10.231, 23.565], [7.549, 1.475, 21.813], [5.826, 10.454, 14.552], [9.986, 1.675, 19.48], [8.122, 3.637, 12.203], [7.368, 7.33, 11.451], [2.232, 9.574, 13.917], [6.316, 5.299, 17.736], [0.135, 4.161, 11.885], [8.511, 1.648, 18.044], [6.163, 8.77, 17.558], [1.033, 9.358, 15.898], [9.166, 8.463, 15.291], [0.871, 1.531, 17.984], [2.338, 6.755, 17.579], [4.073, 2.551, 14.137], [2.61, 5.586, 14.076], [6.283, 10.237, 19.695], [1.18, 5.966, 15.403], [6.196, 5.72, 15.425], [8.017, 1.798, 14.684], [7.618, 6.713, 18.438], [3.433, 1.49, 18.018]]}, "structure_after_r2SCAN": {"cell_angstrom": [10.5, 10.5, 29.0], "elements": "O O O O O Si Si O O O O O O O Si O O Si O O O Si Si Si Si O O Si O O O Si O Si O O O O O O O Si O O O Si O Si O O Si Si O O Si O Si O O Si Si O O O Si O Si O O Si O Si Hf Hf Hf Hf Hf O O O O Hf O O Hf O Hf Hf Hf O O O O Hf O Hf O O O O O O O O O O O O O O O Hf Hf O Hf O Hf O O O Hf O Hf O O O O Hf O Hf O Hf Hf Hf O O O O O O O O O Hf O O La O O O O O La O La La Mg O O La La Mg O", "tags": "1110111100111110000111101000101100000110110110000100000100101100011000012121212121222121221112221112222122112112122122121111221111112122122122111111111111111111111", "positions_angstrom": [[6.819, 8.359, 13.96], [4.694, 9.117, 12.336], [2.164, 4.85, 10.164], [6.349, 4.383, 5.846], [6.906, 8.933, 9.411], [3.704, 7.934, 11.759], [1.64, 3.958, 11.419], [2.883, 7.352, 12.982], [3.03, 7.819, 6.198], [0.044, 4.913, 8.577], [10.348, 0.157, 10.214], [3.408, 9.493, 17.445], [8.174, 9.969, 11.567], [5.986, 5.054, 11.598], [5.497, 9.221, 13.767], [4.617, 9.996, 6.367], [5.6, 1.878, 5.852], [1.66, 4.864, 8.633], [2.139, 3.711, 7.601], [2.532, 8.604, 10.85], [4.636, 7.013, 10.864], [6.545, 3.535, 11.618], [2.505, 9.305, 9.398], [7.954, 4.515, 6.11], [6.128, 6.428, 10.792], [3.749, 8.804, 8.547], [10.024, 2.492, 7.532], [2.183, 3.877, 5.98], [6.512, 2.898, 10.117], [4.959, 3.397, 7.926], [-0.094, 9.867, 12.909], [9.424, 3.187, 11.473], [3.728, 3.622, 5.55], [8.817, 10.15, 6.247], [9.662, 0.844, 5.515], [1.021, 2.878, 5.384], [1.15, 9.013, 8.545], [5.916, 2.707, 12.822], [6.472, 6.313, 9.225], [2.187, 6.271, 8.038], [9.206, 3.031, 9.894], [2.862, 1.456, 10.819], [5.723, 0.973, 8.325], [9.394, 8.37, 9.899], [2.598, 0.369, 9.666], [6.803, 7.678, 8.397], [1.872, 5.429, 5.571], [10.202, 9.527, 9.029], [5.679, 7.827, 7.228], [3.022, 1.015, 12.357], [5.149, 3.364, 6.298], [10.038, 2.383, 5.904], [9.385, 9.998, 7.748], [8.171, 4.303, 7.726], [5.798, 0.552, 6.743], [4.131, 2.262, 10.203], [9.48, 3.697, 8.474], [8.848, 3.365, 5.364], [1.588, 2.461, 10.798], [4.233, 8.568, 7.033], [7.962, 8.658, 10.637], [9.518, 1.709, 12.176], [7.244, 10.468, 6.363], [8.555, 5.945, 5.594], [9.135, 7.288, 6.313], [2.495, 4.133, 12.745], [5.33, 2.355, 9.127], [8.223, 7.359, 7.672], [0.26, 7.228, 6.491], [1.817, 6.752, 6.526], [8.934, 8.699, 5.512], [9.683, 0.145, 11.71], [0.467, 2.055, 22.851], [4.679, 5.689, 19.12], [3.061, 3.805, 21.766], [9.838, 8.881, 19.196], [8.31, 7.305, 21.743], [3.3, 3.761, 19.698], [1.945, 5.554, 21.471], [5.702, 3.729, 18.978], [7.19, 5.556, 21.458], [7.191, 4.017, 17.692], [4.432, 3.809, 23.24], [6.874, 10.799, 23.276], [5.726, 2.053, 22.862], [0.68, 5.116, 17.395], [3.062, 7.307, 21.764], [4.782, 10.329, 16.152], [8.308, 10.805, 21.742], [1.619, 3.802, 23.287], [3.307, 7.378, 19.486], [4.162, 4.938, 14.669], [5.676, 1.355, 17.114], [5.727, 5.555, 22.86], [9.676, 3.804, 23.218], [0.471, 5.552, 22.853], [0.488, 7.22, 18.948], [0.886, 9.806, 18.481], [3.068, 0.754, 15.376], [4.472, 2.061, 21.281], [4.472, 9.055, 21.279], [6.875, 7.305, 23.274], [1.617, 7.305, 23.28], [5.778, 7.418, 19.451], [7.191, 9.054, 21.455], [9.719, 2.058, 21.261], [8.026, 10.762, 15.775], [0.541, 3.804, 19.56], [9.719, 9.059, 21.263], [8.594, 8.898, 17.597], [8.477, 3.868, 19.576], [5.728, 9.052, 22.858], [9.912, 5.523, 19.148], [6.875, 3.806, 23.276], [0.471, 9.056, 22.851], [8.697, 5.395, 17.503], [3.06, 10.808, 21.763], [4.431, 10.808, 23.235], [4.412, 8.642, 14.895], [1.616, 10.806, 23.284], [4.665, 9.095, 19.196], [9.698, 3.632, 14.904], [4.63, 1.897, 19.109], [6.796, 3.875, 15.718], [9.678, 7.306, 23.217], [4.431, 7.306, 23.239], [3.387, 10.831, 19.678], [7.426, 10.722, 17.78], [3.295, 5.357, 17.672], [9.953, 5.347, 15.721], [8.528, 6.631, 15.175], [1.807, 10.926, 17.16], [8.308, 3.806, 21.743], [2.034, 3.73, 18.168], [1.943, 2.057, 21.468], [9.719, 5.553, 21.265], [8.569, 7.186, 19.644], [1.946, 9.059, 21.47], [4.469, 5.56, 21.28], [8.805, 10.827, 19.471], [9.675, 10.811, 23.217], [7.19, 2.054, 21.465], [5.611, 10.775, 14.264], [9.697, 2.239, 19.128], [8.081, 3.771, 12.129], [7.328, 7.371, 11.412], [2.134, 9.684, 13.776], [6.096, 5.862, 17.48], [0.08, 4.255, 11.781], [8.237, 2.194, 17.665], [6.001, 9.146, 17.363], [0.916, 9.69, 15.748], [9.031, 8.866, 15.013], [0.62, 2.022, 17.695], [2.048, 7.327, 17.315], [3.993, 2.705, 14.069], [2.518, 5.741, 13.946], [5.982, 10.8, 19.373], [1.046, 6.424, 15.099], [6.037, 6.108, 15.116], [7.937, 2.252, 14.6], [7.238, 7.416, 18.151], [3.171, 2.114, 17.638]]}, "run_times": ["melt and quench of 2 cells with the learned potential PET-MAD, 64 runs (163 atoms): 2,056 to 5,463 s each on 4 vCPUs (AMD EPYC, Intel Xeon).", "r²SCAN relaxation, 126 runs (163 atoms): 130 to 1,142 s each on 16 vCPUs (AMD EPYC, Intel Xeon).", "HSE06 single point, 4 runs (163 atoms): 418 to 1,018 s each on 16 vCPUs (AMD EPYC, Intel Xeon)."]}